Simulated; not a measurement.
{"formula": "K2YP2S7", "space_group": "C2", "property": "relaxed structure and formation energy", "method": {"name": "r²SCAN+rVV10", "program": "dft"}, "notes": ["The hull is built from a list of measured and predicted phases of these elements, in the same method. Most of those were relaxed by a learned potential and then loosely by DFT, which in a few left the potential's cell as it was.", "In our tests the cohesive energies of 22 transition metals missed by 0.4 eV per atom on average, and a compound carries its elements' errors in proportion.", "A label such as K1 counts that element's sites, in the structure's order.", "The gap in r²SCAN+rVV10 is typically 20 to 30% too narrow, by our tests."], "caution": "Some of these results are doubtful; see the notes after them.", "structure": {"cell": {"a": 22.409, "b": 6.66, "c": 8.455, "beta": 78.21}, "sites": [["K", "4c", 0.0248, 0, 0.2289], ["K", "4c", 0.1934, -0.0332, 0.636], ["Y", "4c", 0.1575, 0.4808, 0.0454], ["P", "4c", 0.032, 0.4971, 0.8815], ["P", "4c", 0.1998, 0.0252, 0.2222], ["S", "4c", 0.019, 0.4965, 0.2855], ["S", "4c", 0.0831, 0.2464, 0.8918], ["S", "4c", 0.0844, 0.7431, 0.8971], ["S", "4c", 0.1446, 0.7836, 0.2867], ["S", "4c", 0.2177, 0.4851, 0.7158], ["S", "4c", 0.1564, 0.2713, 0.3336], ["S", "4c", 0.2183, 0.0901, 0.9785]], "relaxed_in": "r²SCAN+rVV10", "before_relaxation": {"source": "a guess, made by putting other elements into another crystal's structure, and relaxing or resizing it with learned potentials", "space_group": "C2", "cell": {"a": 22.751, "b": 6.679, "c": 8.945, "beta": 96.14}, "sites": [["K", "4c", 0.0545, 0, 0.1998], ["K", "4c", 0.1875, 0.0118, 0.6211], ["Y", "4c", 0.1603, 0.4847, 0.0302], ["P", "4c", 0.0167, 0.4999, 0.8877], ["P", "4c", 0.2256, 0.0251, 0.2061], ["S", "4c", 0.0558, 0.501, 0.2592], ["S", "4c", 0.0687, 0.2514, 0.8876], ["S", "4c", 0.0708, 0.7424, 0.8915], ["S", "4c", 0.1827, 0.7741, 0.2669], ["S", "4c", 0.1862, 0.5108, 0.7308], ["S", "4c", 0.1874, 0.2639, 0.301], ["S", "4c", 0.2154, 0.0829, 0.9788]]}}, "values": {"formation_energy_eV_per_atom": -1.197, "energy_above_hull_meV_per_atom": 16, "cohesive_energy_eV_per_atom": 4.1, "band_gap_eV": 2.61, "gap_is_direct": false, "least_direct_gap_eV": 2.63, "density_g_per_cm3": 2.44, "volume_Å3_per_atom": 25.74, "magnetic_order": "none", "dimensions_of_bonding": 3, "is_polar": true, "nearest_neighbours_Å": {"P–S": 1.99, "Y–S": 2.79, "K–S": 3.17}, "neighbours": {"K1": "8 S at 3.17 to 3.72 Å [1 more S at 4.46 Å]", "K2": "9 S at 3.17 to 3.67 Å [1 more S at 4.36 Å]", "Y": "8 S (7 at 2.79 to 2.94 and 1 at 3.35 Å)", "P1": "3 S (1 at 1.99 and 2 at 2.04 Å) and 1 P at 2.21 Å", "P2": "4 S (1 at 2.03, 2 at 2.04 and 1 at 2.06 Å)", "S1": "1 P at 1.99 Å, 2 K at 3.34 and 3.39 Å and 1 Y at 3.35 Å", "S2, S3, S5 and S6": "1 P at 2.04 Å, 1 Y at 2.79 to 2.85 Å and 3 K at 3.23 to 3.72 Å", "S4": "1 P at 2.03 Å, 1 Y at 2.84 Å and 2 K at 3.17 and 3.57 Å", "S7": "1 P at 2.06 Å, 2 Y at 2.84 and 2.94 Å and 1 K at 3.17 Å"}, "shortest_distances_of_other_pairs_Å": {"Y–P": 3.38, "K–P": 3.49}, "lowest_mixture_of_other_formulas": [{"formula": "K3YP2S8", "space_group": "P2_1", "share_of_atoms": 0.583, "formation_energy_eV_per_atom": -1.25, "structure_is_by_analogy": true}, {"formula": "KYP2S6", "space_group": "P-1", "share_of_atoms": 0.417, "formation_energy_eV_per_atom": -1.143, "structure_is_by_analogy": true}], "energy_above_that_mixture_meV_per_atom": 8}, "notes_on_the_results": {"notes": ["DFT reaches this structure both by itself and after a learned potential has taken the relaxation's first steps. No distortion of lower symmetry was looked for, except any that an order of spins or orbitals brings, so the crystal may be unstable against one.", "The crystal's relaxation moved far from the starting structure.", "Through its 8 S, Y shares edges with 3 P, and corners with 2 Y and 2 P. Through its 3 S, P1 shares an edge with 1 Y, and a corner with 1 Y. Through its 4 S, P2 shares edges with 2 Y, and a corner with 1 Y. That count leaves out K.", "The formation energy is relative to bcc K, hcp Y (ferromagnetic in r²SCAN+rVV10, unlike the real metal; the moments lower that metal by about 40 meV per Y atom), black P (measured enthalpies usually start from red P or else from white P, which lies higher) and orthorhombic S₈.", "The crystal lies 16 meV per atom above another structure of this formula, one built by analogy with a form of K₂NdP₂S₇, in space group P2_1/c. That structure has a formation energy of −1.213 eV per atom and 24.7 Å³ per atom, and is listed with 48 atoms in its primitive cell. On its own mesh of k-points, that structure's gap is 2.6 eV in r²SCAN+rVV10.", "No moments survive from a start with parallel spins.", "The band gap is indirect, from a point near k = (0.5, 0, 0.23) to a point near k = (0.28, 0, 0.49). At their nearest, the two edges' k-points lie 0.22 Å⁻¹ apart. The least direct gap lies at a point near k = (0.5, 0, 0.43). Here k is in the reciprocal axes of the conventional cell."], "on_the_method": {"known_error": "On compounds with a large volume per atom in our tests, it missed measured formation enthalpies by 0.06 eV per atom and volumes by 1.7% on average. Its competing phases and elements may have used any of our builds. Put on one zero, their energies agreed within 0.13 meV per atom in nine of ten, but about one magnetic run in fifty ended in another state."}}, "run_times": {"relaxation_and_ground_state": ["The learned potential PET-MAD, first guess at the structure, which DFT may not use (24 atoms): 10 s on 4 vCPUs (AMD EPYC).", "r²SCAN+rVV10 single point, 3 runs (24 atoms): from 14 s to 24 s (both of those: 15 k-points, spin-polarised) on 16 vCPUs (Intel Xeon), summing to 53 s.", "r²SCAN+rVV10 relaxation, 4 runs (24 atoms, 15 k-points): from 8 s (2 steps) to 15 s (10 steps) on 16 vCPUs, summing to 46 s.", "r²SCAN+rVV10 single point with band energies, 3 runs (24 atoms, 15 k-points): from 29 s (bands at 53 k-points) to 50 s (bands at 67 k-points) on 16 vCPUs (Intel Xeon), summing to 2.1 min.", "Together these used 61 vCPU-minutes."]}}